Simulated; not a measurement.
{"material": "PtSTe on Mo₀.₅W₀.₅Se₂", "family": "stacked monolayers of transition-metal dichalcogenides", "design": {"first": "Mo0.5W0.5Se2", "second": "PtSTe"}, "what": "The band offsets of one monolayer on another. The barrier for an electron is the second sheet's conduction edge less the first's, and for a hole the first's valence edge less the second's. Where a sheet's two faces are of different elements, the one named last faces the other sheet. A polar sheet's free structure may be given either way up. No sheet's stability was tested. Structures are Cartesian, in Å.", "method": "Each free sheet is relaxed in r²SCAN+rVV10 within its structure type, after a rough relaxation in PBEsol. Its band edges against the vacuum are HSE06's, with r²SCAN's shift by spin–orbit coupling. A slightly strained common cell, relaxed in r²SCAN+rVV10, adds the dipole that joining makes. It stands for a twisted or incommensurate stack, on which the spacing and binding depend. The sheets' mixing of states and screening of each other are left out, as are excitons, and an alloy is one ordered cell. All is in VASP, without spin polarisation.", "check_against_measurements": {"summary": "Five measured barriers for electrons, all between dichalcogenides of Mo, W or Pt, were missed by 0.07 eV on average, and the difference between two that share a sheet by 0.13 eV, against 0.29 for predicting no change. Three are differences of excitons' energies that neglect their binding, so are probably too small (Baranowski 2017, Catanzaro 2023, Zhao 2024), one is converted from a valence offset (Li 2021, with Goryca 2019's gaps), and the only one from tunnelling spectra was missed by 0.26 eV (Zhang 2025). No polar sheet, no sheet of Zr, Hf or Pd, and no gap or binding energy was checked.", "properties": {"barrier for electrons": {"bar": "missed, with only five measured junctions and four independent changes, where it asks for six of each (their error in a change was 0.13 eV, against 0.29 for predicting none)", "least_change_taken_as_resolved": "0.3 eV"}}, "failed": {"barrier for holes": "an error in a change of 1.12 eV, against a bar of 0.35 and 1.07 for predicting no change, mostly through three doubtful measurements among nine"}}, "caution": "Some of these results are doubtful; see the notes after them.", "first": {"name": "Mo0.5W0.5Se2", "formula": "MoWSe4", "structure_type": "trigonal prisms, with the metals ordered in a 2×2 cell", "edges_against_the_facing_vacuum_eV": {"r2SCAN": {"valence": -5.431, "conduction": -3.841}, "HSE06": {"valence": -5.625, "conduction": -3.689}, "HSE06_with_spin_orbit_shift": {"valence": -5.459, "conduction": -3.7}}, "edges_in_this_cell's_zone": ["K", "K"], "gap_eV": 1.759, "least_direct_gap_eV": 1.759, "vacuum_rise_from_far_to_facing_side_eV": -0.0, "before_relaxing": {"symbols": ["Se", "Mo", "Se", "Se", "Mo", "Se", "Se", "W", "Se", "Se", "W", "Se"], "cell": [[6.7072, 0.0, 0.0], [-3.3536, 5.808606, 0.0], [0.0, 0.0, 17.349461]], "positions": [[-0.0, 1.936202, 7.0], [0.0, 0.0, 8.674731], [-0.0, 1.936202, 10.349461], [-1.6768, 4.840505, 7.0], [-1.6768, 2.904303, 8.674731], [-1.6768, 4.840505, 10.349461], [3.3536, 1.936202, 7.0], [3.3536, 0.0, 8.674731], [3.3536, 1.936202, 10.349461], [1.6768, 4.840505, 7.0], [1.6768, 2.904303, 8.674731], [1.6768, 4.840505, 10.349461]]}, "relaxed": {"symbols": ["Se", "Mo", "Se", "Se", "Mo", "Se", "Se", "W", "Se", "Se", "W", "Se"], "cell": [[6.614551, 0.000337, 0.0], [-3.306984, 5.727864, 0.0], [0.0, 0.0, 17.327171]], "positions": [[0.001063, 1.909902, 7.0], [0.004813, 0.002779, 8.663585], [0.001063, 1.909902, 10.327171], [-1.652429, 4.773834, 7.0], [-1.648679, 2.866711, 8.663585], [-1.652429, 4.773834, 10.327171], [3.306635, 1.909087, 7.002465], [-0.004978, 5.72499, 8.663585], [3.306635, 1.909087, 10.324706], [1.653143, 4.773019, 7.002465], [1.648514, 2.861058, 8.663585], [1.653143, 4.773019, 10.324706]]}}, "second": {"name": "PtSTe", "formula": "PtTeS", "structure_type": "octahedra, like CdI₂", "edges_against_the_facing_vacuum_eV": {"r2SCAN": {"valence": -4.989, "conduction": -3.911}, "HSE06": {"valence": -5.158, "conduction": -3.717}, "HSE06_with_spin_orbit_shift": {"valence": -4.976, "conduction": -3.746}}, "edges_in_this_cell's_zone": ["Γ", "K"], "gap_eV": 1.23, "least_direct_gap_eV": 1.786, "vacuum_rise_from_far_to_facing_side_eV": -1.621, "before_relaxing": {"symbols": ["S", "Pt", "Te"], "cell": [[3.4463, 0.0, 0.0], [-1.72315, 2.984583, 0.0], [0.0, 0.0, 17.243592]], "positions": [[-0.0, 1.989722, 7.0], [0.0, 0.0, 8.359818], [1.72315, 0.994861, 10.243592]]}, "relaxed": {"symbols": ["S", "Pt", "Te"], "cell": [[3.755893, 0.0, 0.0], [-1.877947, 3.252699, 0.0], [0.0, 0.0, 16.6527]], "positions": [[-0.0, 2.168466, 7.0], [-0.0, 0.0, 8.208981], [1.877947, 1.084233, 9.6527]]}}, "alignment": "type I, with both carriers lowest in PtSTe", "barriers_from_first_into_second_eV": {"electron": -0.123, "hole": -0.406}, "stack": {"principal_strains": [[0.0119, 0.0119], [-0.0115, -0.0115]], "spacing_A": 3.694, "rigid_binding_meV_per_A2": 15.99, "rise_of_second_sheet_by_the_dipole_eV": -0.077, "before_relaxing": {"symbols": ["Se", "Mo", "Se", "Se", "Mo", "Se", "Se", "W", "Se", "Se", "W", "Se", "Se", "Mo", "Se", "Se", "Mo", "Se", "Se", "W", "Se", "Se", "W", "Se", "Se", "Mo", "Se", "Se", "Mo", "Se", "Se", "W", "Se", "Se", "W", "Se", "Se", "Mo", "Se", "Se", "Mo", "Se", "Se", "W", "Se", "Se", "W", "Se", "S", "Pt", "Te", "S", "Pt", "Te", "S", "Pt", "Te", "S", "Pt", "Te", "S", "Pt", "Te", "S", "Pt", "Te", "S", "Pt", "Te", "S", "Pt", "Te", "S", "Pt", "Te", "S", "Pt", "Te", "S", "Pt", "Te", "S", "Pt", "Te", "S", "Pt", "Te"], "cell": [[13.385921, 0.0, 0.0], [6.692961, 11.593214, 0.0], [0.0, 0.0, 23.408871]], "positions": [[5.019721, 4.829377, 7.0], [3.346481, 5.790984, 8.663585], [5.019721, 4.829377, 10.327171], [8.366201, 4.829377, 7.0], [6.692961, 5.790984, 8.663585], [8.366201, 4.829377, 10.327171], [3.346481, 1.933064, 7.002465], [8.366201, 2.904461, 8.663585], [3.346481, 1.933064, 10.324706], [6.692961, 1.933064, 7.002465], [5.01972, 2.904461, 8.663585], [6.692961, 1.933064, 10.324706], [11.712682, 4.829377, 7.0], [10.039441, 5.790984, 8.663585], [11.712682, 4.829377, 10.327171], [15.059162, 4.829377, 7.0], [13.385922, 5.790984, 8.663585], [15.059162, 4.829377, 10.327171], [10.039441, 1.933064, 7.002465], [15.059162, 2.904461, 8.663585], [10.039441, 1.933064, 10.324706], [13.385922, 1.933064, 7.002465], [11.712681, 2.904461, 8.663585], [13.385922, 1.933064, 10.324706], [8.366201, 10.625985, 7.0], [6.692961, 11.587591, 8.663585], [8.366201, 10.625985, 10.327171], [11.712682, 10.625985, 7.0], [10.039442, 11.587591, 8.663585], [11.712682, 10.625985, 10.327171], [6.692961, 7.729671, 7.002465], [11.712681, 8.701068, 8.663585], [6.692961, 7.729671, 10.324706], [10.039441, 7.729671, 7.002465], [8.366201, 8.701068, 8.663585], [10.039441, 7.729671, 10.324706], [15.059162, 10.625985, 7.0], [13.385922, 11.587591, 8.663585], [15.059162, 10.625985, 10.327171], [18.405642, 10.625985, 7.0], [16.732402, 11.587591, 8.663585], [18.405642, 10.625985, 10.327171], [13.385922, 7.729671, 7.002465], [18.405642, 8.701068, 8.663585], [13.385922, 7.729671, 10.324706], [16.732402, 7.729671, 7.002465], [15.059162, 8.701068, 8.663585], [16.732402, 7.729671, 10.324706], [15.240451, 9.385119, 16.408871], [16.784981, 10.871429, 15.19989], [14.725608, 11.465953, 13.756171], [14.210764, 5.817977, 16.408871], [15.755294, 7.304286, 15.19989], [13.695921, 7.89881, 13.756171], [13.181078, 2.250834, 16.408871], [14.725608, 3.737143, 15.19989], [12.666235, 4.331667, 13.756171], [11.636549, 8.493334, 16.408871], [13.181079, 9.979643, 15.19989], [11.121706, 10.574167, 13.756171], [10.606863, 4.926191, 16.408871], [12.151392, 6.4125, 15.19989], [10.092019, 7.007024, 13.756171], [9.577176, 1.359048, 16.408871], [11.121706, 2.845357, 15.19989], [9.062333, 3.439881, 13.756171], [8.032647, 7.601548, 16.408871], [9.577177, 9.087857, 15.19989], [7.517804, 9.682382, 13.756171], [7.002961, 4.034405, 16.408871], [8.54749, 5.520714, 15.19989], [6.488117, 6.115239, 13.756171], [5.973274, 0.467262, 16.408871], [7.517804, 1.953571, 15.19989], [5.458431, 2.548096, 13.756171], [4.428745, 6.709762, 16.408871], [5.973275, 8.196072, 15.19989], [17.299823, 8.790596, 13.756171], [3.399059, 3.142619, 16.408871], [4.943588, 4.628929, 15.19989], [16.270137, 5.223453, 13.756171], [9.062333, 11.168691, 16.408871], [3.913902, 1.061786, 15.19989], [1.854529, 1.65631, 13.756171], [18.844353, 10.276905, 16.408871], [0.31, 0.17, 15.19989], [11.636548, 0.764524, 13.756171]]}, "relaxed": {"symbols": ["Se", "Mo", "Se", "Se", "Mo", "Se", "Se", "W", "Se", "Se", "W", "Se", "Se", "Mo", "Se", "Se", "Mo", "Se", "Se", "W", "Se", "Se", "W", "Se", "Se", "Mo", "Se", "Se", "Mo", "Se", "Se", "W", "Se", "Se", "W", "Se", "Se", "Mo", "Se", "Se", "Mo", "Se", "Se", "W", "Se", "Se", "W", "Se", "S", "Pt", "Te", "S", "Pt", "Te", "S", "Pt", "Te", "S", "Pt", "Te", "S", "Pt", "Te", "S", "Pt", "Te", "S", "Pt", "Te", "S", "Pt", "Te", "S", "Pt", "Te", "S", "Pt", "Te", "S", "Pt", "Te", "S", "Pt", "Te", "S", "Pt", "Te"], "cell": [[13.385921, 0.0, 0.0], [6.692961, 11.593214, 0.0], [0.0, 0.0, 23.696299]], "positions": [[5.02027, 4.82781, 7.003681], [3.345666, 5.788099, 8.653148], [5.019318, 4.827492, 10.309733], [8.365119, 4.82822, 7.003006], [6.692118, 5.790973, 8.654749], [8.364992, 4.831955, 10.307238], [3.346807, 1.934534, 7.005104], [8.367053, 2.906364, 8.654062], [3.350434, 1.934139, 10.301751], [6.693649, 1.935229, 7.005792], [5.0213, 2.905167, 8.654089], [6.69653, 1.932904, 10.30223], [11.712473, 4.827513, 7.001599], [10.03784, 5.791724, 8.650979], [11.708251, 4.831811, 10.301297], [15.05866, 4.827009, 7.002246], [13.384432, 5.788522, 8.64953], [15.056262, 4.82702, 10.30418], [10.039627, 1.934238, 7.005385], [15.059262, 2.904168, 8.653895], [10.039077, 1.934158, 10.302194], [13.385777, 1.934412, 7.006287], [11.712317, 2.905546, 8.653826], [13.385564, 1.9345, 10.303577], [8.366359, 10.625401, 7.002126], [6.692858, 11.58714, 8.654197], [8.36912, 10.627662, 10.30336], [11.712403, 10.625457, 7.0], [10.040771, 11.587728, 8.651377], [11.717937, 10.62564, 10.295707], [6.692355, 7.730905, 7.005412], [11.712244, 8.702817, 8.646757], [6.692193, 7.732262, 10.302669], [10.038497, 7.731504, 7.003721], [8.365112, 8.703828, 8.65162], [10.038873, 7.735564, 10.294039], [15.060715, 10.624623, 7.000973], [13.388517, 11.586885, 8.64956], [15.060335, 10.620489, 10.299292], [18.405446, 10.624589, 7.00308], [16.733473, 11.586348, 8.653196], [18.405591, 10.622996, 10.30664], [13.385975, 7.730083, 7.001509], [18.404663, 8.7014, 8.653733], [13.383204, 7.728876, 10.288566], [16.732839, 7.730403, 7.005218], [15.059435, 8.700186, 8.649148], [16.72961, 7.725609, 10.300008], [15.24094, 9.385777, 16.694773], [16.78549, 10.871861, 15.467827], [14.722695, 11.470787, 13.99787], [14.211414, 5.817956, 16.694669], [15.757387, 7.305146, 15.469745], [13.698623, 7.900132, 14.002738], [13.182199, 2.250485, 16.694266], [14.726144, 3.737807, 15.467914], [12.670076, 4.330305, 13.99592], [11.636061, 8.492713, 16.695507], [13.18091, 9.980761, 15.471294], [11.117488, 10.573662, 14.000213], [10.606723, 4.926454, 16.69566], [12.151436, 6.411299, 15.470613], [10.091776, 7.001653, 13.999373], [9.576474, 1.360679, 16.694104], [11.120945, 2.844782, 15.467027], [9.061292, 3.439895, 13.992471], [8.031479, 7.599131, 16.695883], [9.57642, 9.086855, 15.469828], [7.51544, 9.678679, 13.994658], [7.002652, 4.034517, 16.696299], [8.546539, 5.51882, 15.469363], [6.488096, 6.112865, 13.992067], [5.972404, 0.468273, 16.695178], [7.517029, 1.954472, 15.46866], [5.456115, 2.55081, 13.992996], [4.429102, 6.709074, 16.695313], [5.973967, 8.195442, 15.468855], [17.301524, 8.792729, 13.994523], [3.400296, 3.142451, 16.694938], [4.94389, 4.629031, 15.46965], [16.275046, 5.224858, 13.993928], [9.062143, 11.168197, 16.694893], [3.913355, 1.063081, 15.468714], [1.854714, 1.656389, 13.993357], [18.843744, 10.2768, 16.69406], [0.310192, 0.170407, 15.466768], [11.636169, 0.765338, 13.99304]]}}, "notes_on_the_results": {"warnings": ["One barrier is too near zero for this method to settle the type of alignment."]}, "run_times": ["r²SCAN+rVV10 relaxation of a free sheet in VASP, on 5×5 k-points (12 atoms): 2,702 s on 16 vCPUs (Intel Xeon).", "r²SCAN and HSE06 bands of a free sheet in VASP, on 6×6 k-points (12 atoms): 463 s on 60 vCPUs (Intel Xeon).", "r²SCAN bands of a free sheet with spin–orbit coupling in VASP, on 6×6 k-points (12 atoms): 241 s on 60 vCPUs (Intel Xeon).", "r²SCAN+rVV10 relaxation of a free sheet in VASP, on 8×8 k-points (3 atoms): 341 s on 16 vCPUs (Intel Xeon).", "r²SCAN and HSE06 bands of a free sheet in VASP, on 12×12 k-points (3 atoms): 122 s on 16 vCPUs (AMD EPYC).", "r²SCAN bands of a free sheet with spin–orbit coupling in VASP, on 24×24 k-points (3 atoms): 206 s on 16 vCPUs (Intel Xeon).", "r²SCAN+rVV10 search for the stack's spacing in VASP, on 2×2 k-points (87 atoms): 3,911 s on 60 vCPUs (AMD EPYC).", "r²SCAN+rVV10 relaxation of the stack in VASP, on 2×2 k-points (87 atoms): 3,932 s on 60 vCPUs (AMD EPYC).", "r²SCAN+rVV10 energy and dipole of the stack in VASP, on 2×2 k-points (87 atoms): 2,201 s on 60 vCPUs (AMD EPYC).", "r²SCAN+rVV10 energy and dipole of the stack's lower sheet in VASP, on 2×2 k-points (48 atoms): 390 s on 60 vCPUs (Intel Xeon).", "r²SCAN+rVV10 energy and dipole of the stack's upper sheet in VASP, on 2×2 k-points (39 atoms): 744 s on 60 vCPUs (AMD EPYC)."]}